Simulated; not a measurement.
{"formula": "CuGeO3", "space_group": "Pmma", "property": "the electronic and static permittivities, Born charges and optical vibrations at Γ", "method": {"name": "the dielectric response, starting from the crystal as relaxed in PBE", "program": "our DFT code", "run_in": "PBE", "as_run": ["Our DFT code calculated the response to a field and the vibrations at Γ by perturbation theory in PBE, for the relaxed crystal, in its magnetic order."], "by_quantity": ["birefringence: PBE, of the electrons alone, at long wavelengths; in size", "refractive index: PBE, of the electrons alone, at long wavelengths"], "in_general": "Perturbation theory gives the electronic permittivity and, except in most magnets, the Born charges. Where it can't take the ground state's functional, another stands in. Harmonic vibrations give the ions' part. Against measurements, r²SCAN's electronic permittivity was typically 5% off (HSE06's 2%), at worst 31% high or 66% low, and the top frequency 3%. Across 120 crystals, r²SCAN's static permittivity was typically 4% off below 20, and 21% above. Our DFT code gives the electrons' response and force constants. A repeat uses VASP. Our own scripts take slopes where runs give only forces or Berry phases, impose symmetry and sum rules, find the modes, and apply Gonze and Lee's formulas.", "caveats": ["In our tests r²SCAN's ε∞ was 7% above measurement in GaAs, but 29% in Cu₂O, whose band edge has d states."]}, "notes": ["Our DFT code calculated the response to a field and the vibrations at Γ by perturbation theory in PBE, for the relaxed crystal, in its magnetic order."], "caution": "Some of these results are doubtful; see the notes after them.", "structure": {"cell": {"a": 9.247, "b": 2.986, "c": 5.09}, "sites": [["Cu", "2a", 0, 0, 0], ["Ge", "2f", 0.25, 0.5, 0.3747], ["O", "2e", 0.25, 0, 0.5714], ["O", "4j", 0.0905, 0.5, 0.1804]], "relaxed_in": "PBE", "starting_structure": "a measured one from the Crystallography Open Database"}, "values": {"electronic_permittivity": 5.14, "static_permittivity": 7.7, "refractive_index": 2.268, "birefringence": 0.931, "lowest_optical_vibration_at_Γ_in_cm⁻¹": 18, "highest_vibration_at_Γ_without_the_longitudinal_shift_in_cm⁻¹": 792, "highest_vibration_at_Γ_with_the_longitudinal_shift_in_cm⁻¹": 792}, "notes_on_the_results": {"notes": ["Electronic permittivity ε∞, with the ions held: 4.50 along a, 7.60 along b and 3.33 along c, with a mean of 5.14. Well below the gap and above the vibrations, the mean gives a refractive index of 2.268, and the birefringence is 0.931. Light that passes straight through the layers has indices of 2.122 and 2.756, which differ by 0.634. In PBE, whose gaps are usually too narrow, the least direct gap is only 1.07 eV, so the index and the figures that follow from it may be too large. In our tests r²SCAN's ε∞ was 7% above measurement in GaAs, but 29% in Cu₂O, whose band edge has d states.", "Born charges in e, as means over directions: Cu +1.67 (principal values +0.86, +1.75 and +2.41), Ge +3.28 (principal values +2.42, +3.57 and +3.84), O1 −1.82 (principal values −2.73, −1.41 and −1.31), O2 −1.57 (principal values −2.30, −1.62 and −0.78).", "Static permittivity, with the ions free and the cell held: 8.46 along a, 10.0 along b and 4.78 along c, with a mean of 7.75. For a field straight across the layers it is 4.78. Of the 2.60 that the ions add to the mean, 0.52 comes from the vibration at 526 cm⁻¹ (kinetic energy 73% O and 25% Cu), 0.52 from that at 236 cm⁻¹ (60% O and 40% Cu) and 0.34 from that at 685 cm⁻¹ (86% O and 13% Ge). The lowest vibration that adds 0.1 or more is at 18 cm⁻¹ (58% Cu and 36% O), and adds 0.18. The polar vibrations' mean frequency, weighted by what each adds and taken over inverse squares, is 69 cm⁻¹.", "Optical vibrations at Γ, without the longitudinal shift, run from 18 to 792 cm⁻¹, and number 27. The lowest one's kinetic energy is 58% Cu and 36% O, and the highest one's 87% O and 13% Ge. With the field that a long polar wave brings, the polar vibrations reach 773 cm⁻¹ at most, so the highest frequency is still the 792 of one that isn't polar.", "The lowest frequency is too near zero to tell whether the crystal would distort, since for such a vibration a real one under 20 cm⁻¹ can't be told from an imaginary one."], "on_the_method": {"caveats": ["In PBE, whose gaps are usually too narrow, the least direct gap is only 1.07 eV, so the index and the figures that follow from it may be too large.", "The lowest frequency is too near zero to tell whether the crystal would distort, since for such a vibration a real one under 20 cm⁻¹ can't be told from an imaginary one."]}}, "run_times": {"this_calculation": ["Our DFT code, PBE DFPT Γ-point phonons, permittivity and Born charges with their ground state (20 atoms, 80 k-points, 320-point k-mesh for the field's response in a reduced basis, spin-polarised): 11 min on 16 vCPUs (AMD EPYC)."]}}